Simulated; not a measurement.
{"formula": "Cd2V2O7", "space_group": "P-1", "property": "elastic stiffness", "method": {"name": "r²SCAN, from the stresses under strains of about 1% with the atoms relaxed, at 0 K", "program": "dft", "known_error": "In our tests of r²SCAN on semiconductors and insulators without moments, the bulk modulus was typically 6% from the measured one (167 crystals), and the shear modulus 4%, mostly too high (57)."}, "notes": ["The constants are the independent ones, in Voigt's notation, with x along a and y in the plane of a and b.", "The first three moduli are a polycrystal's, as Hill's means of Reuss's and Voigt's bounds, and they give the sound speeds and the Debye temperature. The hydrostatic bulk modulus is a single crystal's, in the limit of zero pressure. The minimum conductivity is Cahill's estimate of what vibrations alone would carry in the same solid fully disordered, at high temperature, and isn't the crystal's.", "An elastically stable crystal can still have unstable vibrations.", "The remaining notes are on the crystal's structure and ground state.", "A real form can lie above another if it is made at high pressure or temperature. DFT can also misrank two forms, as r²SCAN puts rutile above anatase, and hcp Co above bcc.", "In our tests on thirteen oxides of pentavalent V, the gap in r²SCAN was from 13% narrower than the measured one to 30% wider, and more often wider."], "values": {"bulk_modulus_GPa": 112, "shear_modulus_GPa": 38.2, "young_modulus_GPa": 103, "poisson_ratio": 0.35, "elastically_stable": true, "elastic_constants_GPa": {"C11": 187, "C12": 89.1, "C13": 98.5, "C22": 186, "C23": 72.0, "C33": 140, "C44": 28.4, "C55": 46.8, "C66": 41.2, "C14": 4.5, "C15": -11.6, "C16": -19.8, "C24": 0.3, "C25": -1.8, "C26": -4.0, "C34": -4.4, "C35": 2.7, "C36": -9.8, "C45": -1.7, "C46": -4.8, "C56": 3.2}, "density_g_per_cm3": 5.17, "hydrostatic_bulk_modulus_GPa": 109, "bulk_modulus_bounds_GPa": [109, 115], "shear_modulus_bounds_GPa": [36.2, 40.2], "universal_anisotropy_index": 0.61, "bulk_over_shear_modulus": 2.92, "young_moduli_along_x_y_z_GPa": [100, 136, 81.3], "linear_compressibilities_along_x_y_z_per_TPa": [1.85, 2.76, 4.6], "longitudinal_sound_speed_km_per_s": 5.61, "transverse_sound_speed_km_per_s": 2.72, "mean_sound_speed_km_per_s": 3.05, "debye_temperature_K": 389, "minimum_lattice_thermal_conductivity_W_per_m_K": 1.1}, "structure": {"cell": {"a": 6.591, "b": 6.902, "c": 7.009, "alpha": 83.19, "beta": 63.95, "gamma": 79.79}, "sites": [["Cd", "2i", 0.2421, 0.339, 0.3367], ["Cd", "2i", 0.2508, 0.968, 0.7436], ["V", "2i", 0.228, 0.4554, 0.8439], ["V", "2i", 0.2903, 0.8356, 0.2418], ["O", "2i", 0.0505, 0.4145, 0.1319], ["O", "2i", 0.1383, 0.9562, 0.1095], ["O", "2i", 0.1396, 0.6681, 0.4181], ["O", "2i", 0.2711, 0.2945, 0.666], ["O", "2i", 0.3447, 0.006, 0.3755], ["O", "2i", 0.3812, 0.6451, 0.7455], ["O", "2i", 0.4577, 0.29, 0.9342]], "relaxed_in": "r²SCAN", "starting_structure": "a measured one from the Crystallography Open Database"}, "ground_state": {"method": "r²SCAN", "program": "dft", "energy_above_hull_meV_per_atom": 6, "magnetic_order": "none"}, "notes_on_the_results": {"notes": ["The remaining notes are on the crystal's structure and ground state.", "The crystal lies 6 meV per atom above another structure of this formula, one from the Materials Project in space group C2/m."]}, "run_times": {"this_property": ["r²SCAN relaxation in a fixed cell for the elastic constants, 13 runs (22 atoms, 72 k-points): from 13 s (5 steps) to 60 s (6 steps) on 16 vCPUs, summing to 6.1 min."]}}